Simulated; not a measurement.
{"material": "Au(001) on Ta₂O₅(111) (B-type pentoxide structure)", "family": "metal films on oxides and halides", "design": {"metal": "Au(001)", "substrate": "Ta2O5(111)"}, "interface": "Au(001) on Ta₂O₅(111) (B-type pentoxide structure)", "metal_structure": "fcc", "model": "A clean film on a clean face, at 0 K. It is strained to a common cell with at least six of its atoms to a layer, and never to a smaller one or a multiple of that, even where the two lattices match, so it usually meets the face at many different sites. The work of adhesion is the work to part them, or twice the metal's surface energy if that is less. The contact angle follows from it by the Young–Dupré equation.", "method": "r²SCAN+rVV10 with PAW at 450 eV, in the DFT code. The learned potential PET-MAD searched for the face's reconstruction and the film's placing, and DFT relaxed the lowest that it found, with the ceramic's lower half held and the film's outer layers rigid. There is no dipole correction. Each material's crystal and surface energy, and an insulator's band edges, were calculated once beforehand, and aren't among this design's timed runs.", "check_against_measurements": {"summary": "The work of adhesion was compared with published wetting, mostly read at second hand (Harding 1970, Ogino 1973, Li 1992, Gladkikh 2015, and others). Nearly all is of liquid drops, whose works were divided by 0.78, the median ratio of the liquids' measured tensions to the calculated surface energies. On 46 pairs, changes were 0.73 J/m² off, against 0.84 for predicting none, but changes of substrate alone were no better than predicting none, and Fe, Co and Ni on silica came out about 1 J/m² too low. So the least change is supported only for a change of metal. A single contact angle, fitted to all pairs, does better, at 0.60. Pairs that reacted in the laboratory were left out, though some are allowed here, such as Ti on MgO. The angle was not scored, and the height and the barrier are unchecked. Three pairs that were found later, on Y₂O₃ and BaTiO₃, were missed by 0.4 to 0.6 J/m², and leave those figures nearly as they are. Only 16 of the listed crystals were compared, so the rest are unchecked, as are films of Sb, Bi and compounds.", "properties": {"work of adhesion": {"bar": "missed, with an error in a change of 0.73 J/m² where at most 0.45 was allowed, and 73% of signs right where 80% were needed", "least_change_taken_as_resolved": "0.8 J/m²"}}, "failed": {"a work of adhesion's change between two substrates": "an error in a change of 0.68 J/m², against a bar of 0.45 and 0.60 for predicting no change"}}, "warnings": ["There is no Hubbard U, and no spin unless the metal is a magnet, so electrons that pass to the oxide's cations are poorly described."], "work_of_adhesion_J_per_m2": 0.59, "work_to_part_J_per_m2": 0.59, "work_to_part_before_sides_relax_J_per_m2": 0.78, "work_to_part_by_PET_MAD_J_per_m2": 0.14, "given_back_as_sides_relax_J_per_m2": {"film": 0.03, "ceramic": 0.16}, "contact_angle_degrees": 125, "metal_surface_energy_J_per_m2": 1.39, "ceramic_surface_energy_mean_of_both_faces_J_per_m2": 1.17, "first_layer_above_highest_ceramic_atom_angstrom": 1.93, "first_layer_to_nearest_ceramic_atom": {"Au–O": {"least_angstrom": 2.35, "mean_angstrom": 2.88, "film_atoms": 12, "film_atoms_near_the_least": 4, "near_means_within_angstrom": 0.35}, "Au–Ta": {"least_angstrom": 2.82, "mean_angstrom": 3.55, "film_atoms": 12, "film_atoms_near_the_least": 3, "near_means_within_angstrom": 0.35}}, "in_the_top_angstrom_of_a_cell_of_the_bare_face": "5 O and 2 Ta", "area_angstrom2": 100.1, "film_principal_strains": [0.0563, -0.0602], "angle_as_laid_between_film_shortest_in_plane_bond_and_face_shortest_repeat_degrees": 23.8, "k_mesh": [4, 2, 1], "electron_barrier_with_HSE06_edges_eV": 1.5, "ceramic_HSE06_gap_on_its_mesh_eV": 4.79, "barrier_range_over_the_middle_atoms_eV": 0.46, "barrier_definition": "The bulk's HSE06 conduction edge, lined up on the electrostatic potential at the slab's middle atoms, less the slab's r²SCAN+rVV10 Fermi level. The range is the span of those atoms' line-ups. That span is between single sites of a thin, relaxed slab, and isn't the mean's error. In 173 test designs the innermost atoms alone moved the mean by at most about 0.25 eV.", "bulk_HSE06_and_r2SCAN_edges_seconds_on_16_CPUs": 100, "crystals": ["Ta₂O₅ is indexed in C2/c, with a = 12.782 Å, b = 4.846 Å, c = 5.512 Å, β = 104.2°, as DFT relaxed it. It started from the Crystallography Open Database's entry 1528678, of Nb2O5, which PET-MAD relaxed first."], "structure_relaxed_by_PET_MAD": {"cell_angstrom": [[6.835, 0.0, 0.0], [-0.906, 14.651, 0.0], [0.0, 0.0, 29.045]], "elements": ["O", "O", "O", "O", "O", "O", "Ta", "Ta", "O", "O", "Ta", "Ta", "O", "O", "O", "O", "Ta", "Ta", "O", "O", "Ta", "Ta", "O", "O", "O", "O", "O", "O", "O", "O", "O", "O", "O", "O", "Ta", "Ta", "O", "O", "Ta", "Ta", "O", "O", "O", "O", "Ta", "Ta", "O", "O", "Ta", "Ta", "O", "O", "O", "O", "O", "O", "O", "O", "O", "O", "O", "O", "Ta", "Ta", "O", "O", "Ta", "Ta", "O", "O", "O", "O", "Ta", "Ta", "O", "O", "Ta", "Ta", "O", "O", "O", "O", "O", "O", "Au", "Au", "Au", "Au", "Au", "Au", "Au", "Au", "Au", "Au", "Au", "Au", "Au", "Au", "Au", "Au", "Au", "Au", "Au", "Au", "Au", "Au", "Au", "Au", "Au", "Au", "Au", "Au", "Au", "Au", "Au", "Au", "Au", "Au", "Au", "Au", "Au", "Au", "Au", "Au", "Au", "Au", "Au", "Au", "Au", "Au", "Au", "Au"], "positions_angstrom": [[2.643, 1.044, 5.5], [2.19, 8.37, 5.5], [-0.392, 14.304, 5.936], [0.061, 6.979, 5.936], [0.587, 2.85, 6.247], [0.134, 10.175, 6.247], [2.49, 2.67, 6.421], [2.038, 9.995, 6.421], [4.475, 2.781, 6.409], [4.022, 10.106, 6.409], [2.071, 6.576, 6.381], [1.618, 13.901, 6.381], [2.413, 4.797, 5.952], [1.961, 12.122, 5.952], [5.806, 4.953, 7.202], [5.353, 12.278, 7.202], [5.96, 3.128, 7.468], [5.508, 10.454, 7.468], [3.934, 6.97, 7.013], [3.481, 14.296, 7.013], [5.79, 6.835, 7.433], [5.337, 14.161, 7.433], [1.188, 6.394, 7.989], [0.735, 13.72, 7.989], [2.382, 2.05, 8.139], [1.929, 9.376, 8.139], [6.637, 1.28, 8.318], [6.184, 8.605, 8.318], [0.588, 3.772, 9.036], [0.135, 11.097, 9.036], [4.845, 3.111, 9.109], [4.392, 10.436, 9.109], [5.779, 6.126, 9.492], [5.326, 13.452, 9.492], [1.007, 5.528, 9.813], [0.554, 12.854, 9.813], [2.915, 5.445, 9.83], [2.462, 12.77, 9.83], [1.219, 1.891, 9.84], [0.767, 9.217, 9.84], [1.555, 0.135, 10.263], [1.102, 7.46, 10.263], [4.431, 0.711, 10.404], [3.978, 8.036, 10.404], [4.336, 6.287, 10.809], [3.883, 13.608, 10.813], [2.598, 2.725, 10.83], [2.155, 10.044, 10.822], [4.518, 2.677, 10.83], [4.075, 9.998, 10.845], [6.573, 2.056, 11.19], [6.134, 9.388, 11.198], [0.687, 5.041, 11.562], [0.225, 12.392, 11.569], [4.956, 4.396, 11.643], [4.491, 11.732, 11.654], [5.75, 6.902, 12.362], [5.272, 14.232, 12.35], [3.15, 6.087, 12.483], [2.704, 13.453, 12.541], [4.358, 1.754, 12.674], [3.905, 9.112, 12.72], [6.555, 1.368, 13.188], [6.168, 8.692, 13.224], [1.575, 1.208, 13.59], [1.171, 8.569, 13.706], [6.4, 5.066, 13.186], [5.949, 12.396, 13.203], [6.569, 3.232, 13.506], [6.114, 10.574, 13.532], [3.046, 3.428, 14.556], [2.598, 10.838, 14.474], [3.385, 1.617, 14.239], [3.02, 8.99, 14.341], [1.04, 5.457, 14.249], [0.58, 12.836, 14.256], [3.03, 5.485, 14.194], [2.577, 12.846, 14.255], [4.939, 5.321, 14.428], [4.501, 12.747, 14.458], [5.448, 1.2, 14.748], [5.084, 8.473, 14.737], [2.377, 14.542, 15.193], [2.916, 7.137, 15.095], [3.895, 3.481, 17.3], [1.328, 2.474, 17.181], [5.687, 1.295, 17.032], [2.29, 5.795, 17.381], [6.462, 4.688, 17.298], [3.773, 9.593, 17.188], [1.127, 8.4, 17.306], [5.292, 7.238, 17.284], [2.407, 11.985, 17.339], [-0.318, 10.757, 17.311], [0.959, 14.387, 17.296], [5.14, 13.16, 17.279], [5.704, 2.844, 19.389], [2.952, 1.626, 19.328], [0.104, 0.409, 19.37], [4.447, 5.347, 19.355], [1.648, 4.078, 19.462], [5.833, 8.982, 19.412], [3.126, 7.748, 19.33], [0.341, 6.548, 19.395], [4.505, 11.404, 19.388], [1.775, 10.165, 19.427], [3.264, 13.891, 19.274], [0.463, 12.608, 19.402], [3.633, 3.476, 21.495], [0.861, 2.255, 21.495], [4.923, 1.034, 21.495], [2.343, 5.917, 21.495], [6.406, 4.696, 21.495], [3.826, 9.58, 21.495], [1.053, 8.359, 21.495], [5.116, 7.138, 21.495], [2.536, 12.022, 21.495], [-0.237, 10.801, 21.495], [1.246, 14.464, 21.495], [5.308, 13.243, 21.495], [5.665, 2.865, 23.545], [2.892, 1.644, 23.545], [0.12, 0.423, 23.545], [4.374, 5.307, 23.545], [1.602, 4.086, 23.545], [5.857, 8.97, 23.545], [3.084, 7.749, 23.545], [0.312, 6.528, 23.545], [4.567, 11.411, 23.545], [1.794, 10.19, 23.545], [3.277, 13.853, 23.545], [0.504, 12.632, 23.545]]}, "structure_relaxed_by_DFT": {"cell_angstrom": [[6.835, 0.0, 0.0], [-0.906, 14.651, 0.0], [0.0, 0.0, 29.045]], "elements": ["O", "O", "O", "O", "O", "O", "Ta", "Ta", "O", "O", "Ta", "Ta", "O", "O", "O", "O", "Ta", "Ta", "O", "O", "Ta", "Ta", "O", "O", "O", "O", "O", "O", "O", "O", "O", "O", "O", "O", "Ta", "Ta", "O", "O", "Ta", "Ta", "O", "O", "O", "O", "Ta", "Ta", "O", "O", "Ta", "Ta", "O", "O", "O", "O", "O", "O", "O", "O", "O", "O", "O", "O", "Ta", "Ta", "O", "O", "Ta", "Ta", "O", "O", "O", "O", "Ta", "Ta", "O", "O", "Ta", "Ta", "O", "O", "O", "O", "O", "O", "Au", "Au", "Au", "Au", "Au", "Au", "Au", "Au", "Au", "Au", "Au", "Au", "Au", "Au", "Au", "Au", "Au", "Au", "Au", "Au", "Au", "Au", "Au", "Au", "Au", "Au", "Au", "Au", "Au", "Au", "Au", "Au", "Au", "Au", "Au", "Au", "Au", "Au", "Au", "Au", "Au", "Au", "Au", "Au", "Au", "Au", "Au", "Au"], "positions_angstrom": [[2.643, 1.044, 5.5], [2.19, 8.37, 5.5], [-0.392, 14.304, 5.936], [0.061, 6.979, 5.936], [0.587, 2.85, 6.247], [0.134, 10.175, 6.247], [2.49, 2.67, 6.421], [2.038, 9.995, 6.421], [4.475, 2.781, 6.409], [4.022, 10.106, 6.409], [2.071, 6.576, 6.381], [1.618, 13.901, 6.381], [2.413, 4.797, 5.952], [1.961, 12.122, 5.952], [5.806, 4.953, 7.202], [5.353, 12.278, 7.202], [5.96, 3.128, 7.468], [5.508, 10.454, 7.468], [3.934, 6.97, 7.013], [3.481, 14.296, 7.013], [5.79, 6.835, 7.433], [5.337, 14.161, 7.433], [1.188, 6.394, 7.989], [0.735, 13.72, 7.989], [2.382, 2.05, 8.139], [1.929, 9.376, 8.139], [6.637, 1.28, 8.318], [6.184, 8.605, 8.318], [0.588, 3.772, 9.036], [0.135, 11.097, 9.036], [4.845, 3.111, 9.109], [4.392, 10.436, 9.109], [5.779, 6.126, 9.492], [5.326, 13.452, 9.492], [1.007, 5.528, 9.813], [0.554, 12.854, 9.813], [2.915, 5.445, 9.83], [2.462, 12.77, 9.83], [1.219, 1.891, 9.84], [0.767, 9.217, 9.84], [1.555, 0.135, 10.263], [1.102, 7.46, 10.263], [4.431, 0.711, 10.404], [3.978, 8.036, 10.404], [4.337, 6.288, 10.819], [3.879, 13.609, 10.827], [2.592, 2.734, 10.825], [2.156, 10.038, 10.832], [4.51, 2.674, 10.835], [4.077, 9.993, 10.85], [6.578, 2.069, 11.174], [6.137, 9.405, 11.166], [0.681, 5.037, 11.554], [0.225, 12.379, 11.56], [4.946, 4.395, 11.633], [4.489, 11.731, 11.643], [5.749, 6.895, 12.319], [5.285, 14.231, 12.316], [3.136, 6.129, 12.455], [2.7, 13.493, 12.501], [4.377, 1.796, 12.678], [4.0, 9.137, 12.733], [6.578, 1.361, 13.17], [6.157, 8.678, 13.215], [1.604, 1.226, 13.571], [1.185, 8.564, 13.667], [6.394, 5.062, 13.188], [5.948, 12.386, 13.2], [6.577, 3.236, 13.514], [6.142, 10.575, 13.546], [3.006, 3.48, 14.432], [2.535, 10.861, 14.309], [3.405, 1.645, 14.254], [2.991, 9.002, 14.319], [1.011, 5.516, 14.239], [0.554, 12.899, 14.237], [3.015, 5.504, 14.164], [2.561, 12.84, 14.212], [4.926, 5.348, 14.404], [4.486, 12.747, 14.425], [5.473, 1.148, 14.684], [5.146, 8.397, 14.727], [2.384, 14.551, 15.147], [2.913, 7.158, 15.065], [3.72, 3.417, 17.066], [1.084, 2.331, 17.045], [5.341, 1.168, 17.028], [2.238, 5.786, 17.18], [6.396, 4.65, 17.104], [3.758, 9.61, 16.96], [1.116, 8.397, 17.119], [5.286, 7.214, 17.052], [2.435, 11.988, 17.132], [-0.246, 10.773, 17.114], [1.024, 14.355, 17.114], [5.223, 13.143, 17.072], [5.672, 2.872, 19.177], [2.95, 1.604, 19.094], [0.148, 0.42, 19.148], [4.397, 5.332, 19.074], [1.62, 4.054, 19.212], [5.829, 8.975, 19.145], [3.132, 7.743, 19.102], [0.311, 6.54, 19.152], [4.521, 11.389, 19.142], [1.805, 10.164, 19.206], [3.322, 13.885, 19.053], [0.475, 12.6, 19.184], [3.644, 3.466, 21.202], [0.872, 2.245, 21.202], [4.934, 1.024, 21.202], [2.354, 5.908, 21.202], [6.416, 4.687, 21.202], [3.836, 9.57, 21.202], [1.064, 8.35, 21.202], [5.126, 7.129, 21.202], [2.546, 12.012, 21.202], [-0.226, 10.791, 21.202], [1.256, 14.454, 21.202], [5.318, 13.233, 21.202], [5.675, 2.855, 23.252], [2.903, 1.634, 23.252], [0.131, 0.414, 23.252], [4.385, 5.297, 23.252], [1.613, 4.076, 23.252], [5.868, 8.96, 23.252], [3.095, 7.739, 23.252], [0.323, 6.518, 23.252], [4.578, 11.402, 23.252], [1.805, 10.181, 23.252], [3.287, 13.844, 23.252], [0.515, 12.623, 23.252]]}, "run_times": ["search of a film's placings with PET-MAD (132 atoms): 95 s on 16 vCPUs (AMD EPYC).", "r²SCAN+rVV10 relaxation of a slab, 5 runs (48 to 132 atoms): 48 to 476 s each on 16 vCPUs (AMD EPYC, Intel Xeon).", "r²SCAN+rVV10 levels of a slab (132 atoms): 164 s on 16 vCPUs (AMD EPYC)."]}